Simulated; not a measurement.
{"formula": "SrTeO4", "space_group": "Pbcn", "property": "electronic permittivity and Born charges", "method": {"name": "HSE06 perturbation theory, with the ions held, on the structure from r²SCAN", "program": "dft", "known_error": "In our tests of HSE06 on 19 crystals without moments, the electronic permittivity was typically 2% from the measured one, and at worst 35% too low."}, "notes": ["The indices and the reflectance, at normal incidence, hold well below the gap and above the vibrations, and the polarisability is by Clausius and Mossotti's relation. A single permittivity is a mean over directions, and the single index and the reflectance follow from the mean electronic permittivity. The principal indices are listed lowest first, and the birefringence is their spread.", "Tensors have x along a and y in the plane of a and b, and a Born tensor is that of the atom at its site's listed position, with a row for each direction of the field. An element's sites are numbered in the structure's order.", "The structure's stability wasn't tested in HSE06.", "The values leave out spin–orbit coupling.", "The remaining notes are on the crystal's structure and ground state.", "The gap in r²SCAN is typically 20 to 30% too narrow, by our tests."], "structure": {"cell": {"a": 5.601, "b": 13.148, "c": 5.03}, "sites": [["Sr", "4c", 0, 0.1663, 0.25], ["Te", "4c", 0, 0.4302, 0.25], ["O", "8d", 0.1874, 0.4577, 0.5724], ["O", "8d", 0.2143, 0.3332, 0.1316]], "relaxed_in": "r²SCAN", "starting_structure": "a measured one from the Crystallography Open Database"}, "values": {"electronic_permittivity": 3.02, "refractive_index": 1.74, "principal_refractive_indices": [1.67, 1.756, 1.784], "birefringence": 0.114, "reflectance_below_the_gap": 0.073, "electronic_polarisability_Å3_per_formula_unit": 8.89, "electronic_permittivity_tensor": [[2.79, 0, 0], [0, 3.09, 0], [0, 0, 3.18]], "born_charges_e": [{"site": "Sr", "mean": 2.6, "tensor": [[2.73, 0, 0.27], [0, 2.72, 0], [0.17, 0, 2.34]]}, {"site": "Te", "mean": 4.57, "tensor": [[3.49, 0, -0.11], [0, 4.6, 0], [-0.19, 0, 5.62]]}, {"site": "O1", "mean": -1.84, "tensor": [[-1.43, 0.29, -0.21], [0.3, -1.73, -0.4], [-0.14, -0.62, -2.37]]}, {"site": "O2", "mean": -1.74, "tensor": [[-1.67, 0.3, 0.44], [0.26, -1.94, -0.18], [0.38, -0.03, -1.62]]}]}, "ground_state": {"method": "r²SCAN", "program": "dft", "energy_above_hull_meV_per_atom": 0, "magnetic_order": "none"}, "notes_on_the_results": {"notes": ["The field's k-mesh was a little too coarse. So the response is corrected by two thirds of the change that r²SCAN shows from that mesh to a converged one, since HSE06's electronic permittivity changed by about that share in our tests. Uncorrected, its mean is 3.00."]}, "run_times": {"this_property": ["HSE06 single point (24 atoms, 8 k-points): 24 s on 16 vCPUs (AMD EPYC).", "HSE06 DFPT permittivity and Born charges with their ground state (24 atoms, 8 k-points): 7.6 min on 16 vCPUs (AMD EPYC).", "r²SCAN DFPT permittivity and Born charges with their ground state, 2 runs (24 atoms): 42 s (8 k-points) and 2.0 min (24 k-points, 6×6×6 k-mesh for the field's response in a reduced basis) on 16 vCPUs (AMD EPYC).", "Together these used 2.8 vCPU-hours."]}}